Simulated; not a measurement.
{"formula": "HfTa2B4", "space_group": "Immm", "property": "plasma frequency and Fermi velocity", "method": {"name": "r²SCAN", "program": "The DFT code and BoltzTraP2 26.3.1", "known_error": "In our tests on 28 metals, its plasma frequencies missed the measured ones by 13% in the median and were mostly too high, most of all in the magnets Fe and FeSn, at 1.7 and 2.6 times the measured."}, "notes": ["BoltzTraP2 interpolated the bands from 1163 irreducible k-points. The sums over the Fermi surface are at 300 K, without spin–orbit coupling. The plasma frequency is Drude's, unscreened. All electrons are taken to have one mean free path λ, which isn't calculated. Correlations that make electrons heavier are left out."], "structure": {"cell": {"a": 3.151, "b": 3.346, "c": 14.114}, "sites": [["Hf", "2a", 0, 0, 0], ["Ta", "4j", 0.5, 0, 0.1862], ["B", "4i", 0, 0, 0.4351], ["B", "4j", 0.5, 0, 0.3657]], "relaxed_in": "r²SCAN", "starting_structure": "a calculated one, made by putting other elements into a structure from the Materials Project or the Crystallography Open Database and relaxing it with the learned potential PET-OMat"}, "values": {"plasma_frequency_eV": 4.1, "rms_fermi_velocity_1e5_m_per_s": 7.32, "resistivity_times_mean_free_path_1e-16_ohm_m2": 23.0, "lowest_plasma_frequency_eV": 3.88, "highest_plasma_frequency_eV": 4.38, "resistivity_times_mean_free_path_along_best_axis_1e-16_ohm_m2": 19.5, "resistivity_times_mean_free_path_along_worst_axis_1e-16_ohm_m2": 27.1}, "ground_state": {"method": "r²SCAN", "program": "dft", "energy_above_hull_meV_per_atom": 17, "magnetic_order": "none"}, "notes_on_the_results": {"notes": ["The plasma frequency is 4.38 eV along a, 4.03 along b and 3.88 along c, with a root mean square of 4.10. On their own k-mesh, these sums have 0.13 states per eV and atom at the Fermi level.", "The resistivity times λ is 19.5 × 10⁻¹⁶ Ω m² along a, 23.6 along b and 27.1 along c, with a harmonic mean of 23.0."]}, "run_times": {"this_property": ["r²SCAN single point with band energies, 3 runs (7 atoms, 640 k-points): from 13 s (bands at 192 k-points) to 19 s (bands at 320 k-points) on 4 vCPUs (AMD EPYC), summing to 47 s.", "r²SCAN single point with band energies, 2 runs (7 atoms, 640 k-points): 6 s (bands at 484 k-points) and 12 s (bands at 1,163 k-points) on 16 vCPUs (AMD EPYC).", "BoltzTraP2, band interpolation and Boltzmann transport, 3 runs (7 atoms, 4 bands): from 11 s (484 irreducible k-points) to 16 s (1,163 irreducible k-points) on 4 vCPUs (AMD EPYC), summing to 41 s.", "Together these used 11 vCPU-minutes."]}}